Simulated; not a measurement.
{"formula": "CaMnPtGe2", "space_group": "I-4m2", "property": "magnetic moments under pressure", "method": {"name": "r²SCAN, from cells of slightly less and more volume with the shape and atoms relaxed, at 0 K", "program": "dft", "known_error": "In our tests of r²SCAN on three strongly magnetic metals, the net moment's fall with pressure was within 12% of the measured one in two of them, but three times too small in YFe₂, and in 29 crystals whose d ln m/d ln V was 1 or more, another meta-GGA found no magnetic order in half, and typically differed by a factor of two in the rest."}, "notes": ["The values leave out spin–orbit coupling.", "The remaining notes are on the crystal's structure and ground state.", "r²SCAN can give a metal moments that are too large, or that the real one lacks, and can choose the wrong order."], "caution": "The crystal's structure or ground state is in some doubt; see the notes after the results.", "structure": {"cell": {"a": 4.117, "c": 10.857}, "sites": [["Ca", "2a", 0, 0, 0], ["Mn", "2c", 0, 0.5, 0.25], ["Pt", "2d", 0, 0.5, 0.75], ["Ge", "4e", 0, 0, 0.3855]], "relaxed_in": "r²SCAN", "starting_structure": "a calculated one from the Alexandria database"}, "values": {"log_moment_slope_with_log_volume": 0.52, "hydrostatic_bulk_modulus_GPa": 93.3}, "ground_state": {"method": "r²SCAN", "program": "dft", "energy_above_hull_meV_per_atom": 0, "magnetic_order": "antiferromagnetic"}, "notes_on_the_results": {"notes": ["With 2% less and more volume (steps of 0.02 in ln V), and the shape and atoms relaxed, in the same magnetic order, the pressure changes by +1.96 and −1.78 GPa, which is a bulk modulus of 93.3 GPa. Each 1% of volume changes a by 0.38% and c by 0.25%.", "The integral of the spin density's size, which is 0.88 μB per atom, changes by −1.07% when squeezed and by +1.01% when stretched, so d ln m/d ln V is 0.52.", "The remaining notes are on the crystal's structure and ground state.", "In its magnetic order, a distortion strains the crystal by up to 0.4%, which is averaged out in the structure that is given."]}, "run_times": {"this_property": ["r²SCAN relaxation in a fixed cell, 7 runs (10 atoms, 525 k-points, spin-polarised): from 26 s (3 steps) to 94 s (4 steps) on 16 vCPUs, summing to 5.8 min."]}}